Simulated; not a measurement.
{"formula": "La7Pt2Au2", "space_group": "Imm2", "property": "relaxed structure and formation energy", "method": {"name": "r²SCAN", "program": "dft", "known_error": "On alloys and other crystals with few anions or none in our tests, it missed measured formation enthalpies by 0.05 eV per atom and volumes by 1.5% on average. Its competing phases and elements may have used any of our builds. Put on one zero, their energies agreed within 0.13 meV per atom in nine of ten, but about one magnetic run in fifty ended in another state."}, "notes": ["A learned potential took the relaxation's first steps, and DFT finished it. No distortion of lower symmetry was looked for, except any that an order of spins or orbitals brings, so the crystal may be unstable against one.", "The values with spin–orbit coupling rest on a further run, with no atom moved and the spins started along c. All the others leave it out.", "The hull is built from a list of measured and predicted phases of these elements, in the same method. Most of those were relaxed by a learned potential and then loosely by DFT, which in a few left the potential's cell as it was.", "In our tests the cohesive energies of 22 transition metals missed by 0.4 eV per atom on average, and a compound carries its elements' errors in proportion.", "The states at the Fermi level are averaged over about 0.1 eV.", "A label such as La1 counts that element's sites, in the structure's order.", "The formation energy is relative to double hcp La, fcc Pt and fcc Au.", "Our list of phases has no other structure of this formula, so none was compared.", "r²SCAN can give a metal moments that are too large, or that the real one lacks, and can choose the wrong order."], "caution": "Some of these results are doubtful; see the notes after them.", "structure": {"cell": {"a": 4.082, "b": 16.436, "c": 10.041}, "sites": [["La", "2a", 0, 0, 0], ["La", "4d", 0, 0.1067, 0.3664], ["La", "4d", 0, 0.307, 0.581], ["La", "4d", 0, 0.384, 0.2178], ["Pt", "2a", 0, 0, 0.6295], ["Pt", "2b", 0, 0.5, 0.7136], ["Au", "4d", 0, 0.2382, 0.8717]], "relaxed_in": "r²SCAN", "before_relaxation": {"source": "a calculated one from the Alexandria database", "space_group": "Imm2", "cell": {"a": 4.088, "b": 16.415, "c": 9.992}, "sites": [["La", "2a", 0, 0, 0], ["La", "4d", 0, 0.1064, 0.3734], ["La", "4d", 0, 0.3097, 0.5881], ["La", "4d", 0, 0.3824, 0.222], ["Pt", "2a", 0, 0, 0.6377], ["Pt", "2b", 0, 0.5, 0.7166], ["Au", "4d", 0, 0.2392, 0.8797]]}}, "values": {"formation_energy_eV_per_atom": -0.799, "energy_above_hull_meV_per_atom": 43, "cohesive_energy_eV_per_atom": 4.96, "band_gap_eV": 0.0, "states_at_fermi_level_per_eV_per_atom": 0.95, "unenhanced_sommerfeld_coefficient_mJ_per_K2_per_mol_of_atoms": 2.24, "density_g_per_cm3": 8.66, "volume_Å3_per_atom": 30.62, "magnetic_order": "ferromagnetic", "kind_of_order_is_decided_in_this_method": false, "net_moment_μB_per_formula_unit": 1.07, "formation_energy_with_spin_orbit_eV_per_atom": -0.8, "band_gap_with_spin_orbit_eV": 0.0, "states_at_fermi_level_with_spin_orbit_per_eV_per_atom": 0.94, "dimensions_of_bonding": 3, "is_polar": true, "nearest_neighbours_Å": {"La–Pt": 2.93, "La–Au": 3.02}, "neighbours": {"La1": "3 Pt (2 at 2.96 and 1 at 3.72 Å, the nearest two 87° apart) and 12 La (4 at 3.86, 4 at 3.98 and 4 at 4.08 Å)", "La2": "3 Pt (2 at 3.10 and 1 at 3.17 Å), 2 Au at 3.27 Å and 4 La (1 at 3.51, 2 at 3.79 and 1 at 3.93 Å)", "La3": "3 Au (2 at 3.02 and 1 at 3.13 Å), 1 Pt at 3.44 Å and 10 La at 3.79 to 4.08 Å", "La4": "2 Pt at 2.93 Å (88° apart), 2 Au at 3.25 Å and 10 La at 3.81 to 4.08 Å", "Pt1": "7 La (4 at 2.93, 2 at 3.17 and 1 at 3.72 Å)", "Pt2": "8 La (2 at 2.96, 4 at 3.10 and 2 at 3.44 Å)", "Au": "7 La at 3.02 to 3.27 Å"}, "lowest_mixture_of_other_formulas": [{"formula": "La7Pt3", "space_group": "P6_3mc", "share_of_atoms": 0.606, "formation_energy_eV_per_atom": -0.844, "structure_is_from": "the Materials Project"}, {"formula": "LaAu", "space_group": "Cmcm", "share_of_atoms": 0.303, "formation_energy_eV_per_atom": -0.9, "structure_is_from": "the Materials Project"}, {"formula": "La2Au", "space_group": "Pnma", "share_of_atoms": 0.091, "formation_energy_eV_per_atom": -0.632, "structure_is_from": "the Materials Project"}], "energy_above_that_mixture_meV_per_atom": 43}, "notes_on_the_results": {"notes": ["A rougher run with slight opposed spins ended close enough in energy to parallel spins that those may not be the lowest, so the kind of order isn't decided."]}, "run_times": {"relaxation_and_ground_state": ["The learned potential PET-MAD, first guess at the structure, which DFT may not use (11 atoms): 18 s on 4 vCPUs (Intel Xeon).", "r²SCAN single point, 2 runs (11 atoms): 30 s (135 k-points, light settings) and 2.0 min (40 k-points, spin-polarised) on 4 vCPUs (AMD EPYC).", "r²SCAN single point, 9 runs: from 31 s (11 atoms, 135 k-points, spin-polarised, light settings) to 6.0 min (22 atoms, 80 k-points, spin-polarised, light settings) on 16 vCPUs, summing to 15 min.", "r²SCAN relaxation, 2 runs (11 atoms, 135 k-points): 27 s (5 steps) and 2.3 min (spin-polarised, 7 steps) on 16 vCPUs (AMD EPYC).", "r²SCAN single point with band energies (11 atoms, 288 k-points, bands at 123 k-points, spin-polarised): 2.1 min on 16 vCPUs (AMD EPYC).", "r²SCAN single point with density of states (11 atoms, 81 k-points, 648-point k-mesh for the density of states, spin-polarised): 57 s on 16 vCPUs (AMD EPYC).", "r²SCAN+SOC single point with density of states (11 atoms, 81 k-points, 648-point k-mesh for the density of states): 2.8 min on 16 vCPUs (AMD EPYC).", "Together these used 6.5 vCPU-hours."]}}